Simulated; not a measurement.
{"formula": "LaYCoCu", "space_group": "Amm2", "property": "optical response and colour of a metal", "method": {"name": "r²SCAN", "program": "dft", "known_error": "In our tests on 21 metals, its reflectance near 633 nm missed the measured one by 4 percentage points in the median, but by 19 to 28 in copper, TiN and AuAl₂, and in an earlier test by 38 in VN."}, "notes": ["The spectrum is that of independent particles, without local fields or spin–orbit coupling. The free electrons' damping isn't calculated, but taken as 0.1 eV. The transitions between bands are smeared by 0.1 eV, and their lifetimes, which would smooth peaks and dips, are left out.", "A reflectance is a flat surface's at normal incidence, and the colour is that of its mirror reflection in daylight. They and ε are means over polarisations. The film is free-standing and has that mean ε, and the sunlight is AM1.5G. The sphere is far smaller than the wavelength, and a value for a range is a mean over photon energy.", "r²SCAN puts the filled d bands of Cu too high, so any transitions from them begin too low, in a true metal by some tenths of an eV. These are the figures of the magnetic order that is given, and can change much with that order. The plasma energy and colour can be far off if the moments are false. r²SCAN misplaces the f levels of La, so the transitions from or to them are unreliable.", "The lowest plasmon is taken as the first energy at which ε₁ rises through zero with an ε₂ under 2, or under 5 if that zero is sharp. The strongest peak of energy loss can lie far higher.", "The remaining notes are on the crystal's structure and ground state.", "r²SCAN puts the magnetic metals Cr, Fe and Co too low in energy beside many of their compounds, so one that has been made can seem unstable, most of all where that element is among its competing phases.", "r²SCAN can give a metal moments that are too large, or that the real one lacks, and can choose the wrong order."], "structure": {"cell": {"a": 4.461, "b": 3.806, "c": 10.642}, "sites": [["La", "2a", 0, 0, 0], ["Y", "2b", 0.5, 0, 0.2762], ["Co", "2b", 0.5, 0, 0.5752], ["Cu", "2a", 0, 0, 0.7101]], "relaxed_in": "r²SCAN", "starting_structure": "a calculated one from the Alexandria database"}, "values": {"unscreened_plasma_energy_of_free_electrons_eV": 3.4, "least_unscreened_plasma_energy_over_polarisations_eV": 2.61, "polarisation_of_plasmon_and_onset": "along a", "lowest_plasmon_eV": 6.67, "interband_onset_eV": null, "reflectance_percent": {"450 nm": 49, "550 nm": 55, "633 nm": 56, "650 nm": 56}, "permittivity_at_633_nm": {"ε1": -3.0, "ε2": 18}, "interband_ε2": {"0.5 eV": 74, "0.75 eV": 46, "1 eV": 36, "1.25 eV": 27, "1.5 eV": 21, "2 eV": 17, "3 eV": 12, "5 eV": 6.5}, "plasmonic_quality_−ε1/ε2_at_633_nm": 0.17, "colour_CIELAB": {"L*": 79, "a*": 0, "b*": 5, "C*": 5}, "sunlight_absorbed_by_an_opaque_piece_percent": 41, "daylight_through_a_10_nm_film_percent": 28, "width_of_hyperbolic_range_eV": 0.0, "absorption_of_a_small_sphere_in_water_um2_per_um3": {"400 to 700 nm": 19, "700 to 1350 nm": 5.9}, "mean_interband_ε2_from_800_to_2500_nm": 38}, "ground_state": {"method": "r²SCAN", "program": "dft", "energy_above_hull_meV_per_atom": 100, "magnetic_order": "ferromagnetic"}, "notes_on_the_results": {"notes": ["The free electrons' plasma energy is 3.40 eV (3.9 along a, 3.6 along b and 2.6 along c). The plasmon is given for light polarised along a, where the crystal conducts best. With the transitions between bands, the lowest plasmon lies at 6.67 eV, where that polarisation's ε₁ rises through zero and ε₂, with the free electrons' part, is 2.6. With such a loss a zero counts only if its width is under a fifth of its energy, and this one's width is 1.05 eV. By axis, the lowest plasmons are: 6.67 eV along a, none under 8 eV along b and none under 8 eV (a zero at 0.30 eV is too damped) along c.", "Up to 8 eV, the mean ε₂ of the transitions between bands has a local peak of 3.4 at 7.2 eV. For light polarised along a, the ε₂ of the transitions between bands is already over 1 at 0.3 eV, the lowest energy that is looked at, so no onset is given. A clear window, in which it stays under 1 just above the plasmon, is looked for only where the plasmon lies under 5 eV.", "At 633 nm, depending on the polarisation, it reflects 59% along a, 55% along b and 53% along c, a contrast of 6 points.", "The absorption of a small sphere of it in water has no strong, clear peak between 0.5 and 5 eV, but rises to 78 μm² per μm³ by 5 eV. The sphere's plasmon needs ε₁ near −3.5 and a small ε₂.", "From 6.68 eV to 7.10 eV, ε₁ is negative for one polarisation and positive for another, and that is the widest of several such stretches. But to count as hyperbolic it has to be larger in size than ε₂ in both, and no such range is 0.05 eV wide. Within that stretch it comes nearest at 6.88 eV, where ε is 0.65 + 3.5i along a, −1.6 + 2.6i along b and −0.93 + 2.3i along c."]}, "run_times": {"this_property": ["r²SCAN single point with independent-particle optics (4 atoms, 2,560 k-points, 640-point k-mesh for the optics, 80 bands, k·p interpolation between the k-points, spin-polarised): 75 s on 16 vCPUs (AMD EPYC)."]}}